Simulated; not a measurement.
{"fragment": "CH2NH2", "formula": "CH4N", "face": "TiSi(210)", "about": "Part of a network of reactions for the thermal atomic layer deposition of TiSi on itself. The slab was cut from the crystal at rev-vdW-DF2's lattice (a = 6.520, b = 3.632, c = 4.994 Å), and is 8.2 Å thick, with its lowest 56% of atoms held and Si outermost. In rev-vdW-DF2 it had the lowest surface energy of 38 endings of 9 low-index faces that aren't polar, each in its smallest cell, at chemical potentials midway between those of the film's equilibria with its two neighbouring solids. In rev-vdW-DF2's tests of this slab with Cl, CO and an adatom, a finer k-mesh than the energies' moved an energy of adsorption by up to 0.005 eV (0.3%), a wider cell (where the site was the same) by 0.006 eV (0.4%), and more held layers by 0.03 eV (1.6%), where the percentages are of those energies' mean size.", "method": "Plane-wave PAW DFT. rev-vdW-DF2 made the structures and vibrations, from starts that learned potentials proposed, and r²SCAN+rVV10, optB88-vdW and RPBE are single points on those structures. optB88-vdW is close kin to rev-vdW-DF2, so their agreement shows little, and RPBE has no dispersion, so it binds large fragments too weakly. A star marks what is adsorbed. Each fragment is alone in its cell on a clean face, where a film that grows is crowded and rough. Energies are electronic, with no zero-point energy unless they say so. The slab is Ti32Si32, with its lowest 36 atoms held, in a cell of 0.97 nm² by 25 Å, with a dipole correction. Its k-mesh is 2×2 shifted for structures and 3×3 shifted for energies, which are extrapolated from a Gaussian smearing of 0.2 eV. Each energy had a search for lower electronic states. rev-vdW-DF2's also tested for a magnet, and the other methods have spin only where it found one. Free molecules and solids were relaxed in rev-vdW-DF2 too, in cells and meshes of their own, and each method has one cutoff for them and the slab. Atoms count as bonded within 1.22 times the sum of their covalent radii plus 0.1 Å, and hollows of different stacking aren't told apart. Wavenumbers are with the slab held still, so by the reduced mass the stretch of a bond to one of its atoms is too low, by up to about half where that atom is much the lighter.", "search": "The learned potential PET-MAD relaxed 40 starts, which were made by docking it at random sites. It then tried 16 changes to the lowest. Another learned potential relaxed 96 more starts. DFT relaxed 5 of the proposed structures.", "known_errors": ["Against 9 binding energies of H, O and small molecules on Ru, Rh and Ir, derived from measurements, the mean absolute error was 0.33 eV (29% of the mean size) in rev-vdW-DF2, 0.49 (43%) in r²SCAN+rVV10, 0.33 (29%) in optB88-vdW and 0.29 (25%) in RPBE. In rev-vdW-DF2, all of them were too strong. RPBE's error is mostly that of NH₃ and two alkanes, which it binds too weakly or not at all. In rev-vdW-DF2, 7 differences between them of over 0.2 eV (0.61 on average) were 25% off, and 100% had the right sign. So rev-vdW-DF2 missed our pass mark (0.2 eV and 25%, with differences under 50% off and 85% right in sign). Trends between faces are barely tested. No measured case had a halogen, a precursor or a large ligand, or was on Mo or a compound.", "A random 75 early fragments were searched again, about three times as hard and from another seed. In rev-vdW-DF2 that found a state over 0.1 eV lower (3% of a mean formation energy) in 6 of them, by at most 0.8 eV. The larger ones among them had had about 50 to 65 starts on PET-MAD, where later ones have 112."], "formation_energy_eV": {"reaction": "CH4(g) + NH3(g) → CH2NH2* + 1.5 H2(g)", "rev-vdW-DF2": 0.5, "r²SCAN+rVV10": 0.59, "optB88-vdW": 0.51, "RPBE": 1.41, "range": "0.91 eV, 121% of their mean size (0.09 eV without RPBE)", "signs": "agree"}, "in_rev-vdW-DF2": {"bonded": "C to 1 Si; H to 1 Ti; N to 1 Ti", "bonds_to_the_slab_Å": {"C1–Si(s)": [2.01], "H2–Ti(s)": [2.15], "N4–Ti(s)": [2.2]}, "own_bonds_Å": {"C1–H2": 1.12, "C1–H3": 1.1, "C1–N4": 1.49, "N4–H5": 1.02, "N4–H6": 1.02}, "bader_charge_e": -0.62, "bader_charges_e": {"C1": -0.32, "H2": -0.03, "H3": 0.04, "N4": -1.06, "H5": 0.38, "H6": 0.38}, "work_function_eV": {"clean": 4.59, "with_it": 3.62}, "d_band_centre_of_the_bonded_atoms_when_clean_eV": 1.05, "largest_move_of_a_slab_atom_Å": 0.13, "poses_and_their_eV_above_it_on_the_structures_mesh": [["C to 1 Si; H to 1 Ti; N to 1 Ti", 0.0], ["C to 1 Si; N to 1 Ti", 0.04], ["C to 2 Ti; N to 1 Ti", 0.12]], "structure_Å": "C1 0.00 0.00 1.42; H2 -0.57 0.96 1.28; H3 0.67 0.23 2.27; N4 -0.98 -1.07 1.75; H5 -1.82 -0.71 2.22; H6 -0.56 -1.79 2.34; Si(s) 1.23 -0.73 0.00; Ti(s) -0.53 1.36 -0.83; Ti(s) -1.21 -1.73 -0.33"}, "run_times": ["a search for a fragment's poses with the learned potential PET-MAD (70 atoms): 136 s on 16 vCPUs (AMD EPYC).", "relaxations with a learned potential, and not DFT (70 atoms): 11 s on one shared H100.", "rev-vdW-DF2 relaxation of a slab, 6 runs (64 to 70 atoms): 41 to 152 s each on 16 vCPUs (AMD EPYC, Intel Xeon).", "rev-vdW-DF2 single point on a slab, with a search for lower electronic states, 3 runs (64 to 70 atoms): 60 to 254 s each on 16 vCPUs (AMD EPYC, Intel Xeon).", "r²SCAN+rVV10 single point on a slab, with a search for lower electronic states, 2 runs (64 to 70 atoms): 121 to 346 s each on 16 vCPUs (AMD EPYC, Intel Xeon).", "optB88-vdW single point on a slab, with a search for lower electronic states, 2 runs (64 to 70 atoms): 41 to 72 s each on 16 vCPUs (AMD EPYC, Intel Xeon).", "RPBE single point on a slab, with a search for lower electronic states, 2 runs (64 to 70 atoms): 32 to 51 s each on 16 vCPUs (Intel Xeon).", "rev-vdW-DF2 force constants of an adsorbate by finite differences in the DFT code (70 atoms): 689 s on 16 vCPUs (Intel Xeon)."]}